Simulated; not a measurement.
{"formula": "SrLaNi2", "space_group": "Amm2", "property": "electric field gradients and quadrupole couplings", "method": {"name": "r²SCAN", "program": "our DFT code", "known_error": "In our tests on 74 crystals, 83 quadrupole couplings of various elements lay typically 10% from the measured ones, and within 25% four times in five, though small ones can be far off."}, "notes": ["The gradients are for atoms at rest. Vzz is the tensor's principal value of largest size. A coupling is the size of eQVzz/h, for the isotope's tabulated quadrupole moment Q (Stone, IAEA, INDC(NDS)-0833, 2021). A site's number counts its element's sites in the structure's order."], "caution": "Some of these results are doubtful; see the notes after them.", "structure": {"cell": {"a": 4.142, "b": 4.056, "c": 11.973}, "sites": [["Sr", "2a", 0, 0, 0], ["La", "2b", 0.5, 0, 0.2662], ["Ni", "2a", 0, 0, 0.7088], ["Ni", "2b", 0.5, 0, 0.6072]], "relaxed_in": "r²SCAN", "starting_structure": "a guess, made by putting other elements into a structure that a learned potential had relaxed, and scaling its cell"}, "values": {"sites": {"Sr": {"Vzz_1e21_V_per_m2": 2.13, "asymmetry": 0.61, "isotope": "87Sr", "quadrupole_coupling_size_MHz": 15.7, "highest_NQR_line_MHz": 2.54}, "La": {"Vzz_1e21_V_per_m2": 9.0, "asymmetry": 0.48, "Vzz_axis": "along c", "isotope": "139La", "quadrupole_coupling_size_MHz": 44.8, "highest_NQR_line_MHz": 9.38}, "Ni1": {"Vzz_1e21_V_per_m2": 2.73, "asymmetry": 0.49, "isotope": "61Ni", "quadrupole_coupling_size_MHz": 10.7, "highest_NQR_line_MHz": 5.55}, "Ni2": {"Vzz_1e21_V_per_m2": -4.41, "asymmetry": 0.9, "isotope": "61Ni", "quadrupole_coupling_size_MHz": 17.3, "highest_NQR_line_MHz": 9.73}}}, "ground_state": {"method": "r²SCAN", "program": "our DFT code", "energy_above_hull_meV_per_atom": 115, "magnetic_order": "none"}, "notes_on_the_results": {"notes": ["The gradient at Ni1 and Ni2 is less sure than the known error says. In our repeats of gradients over 0.3 × 10²¹ V/m² that passed our other checks, our DFT code's and VASP's sizes differed by over a quarter at 17 of 48 sites of Ni and 12 of 44 of Ir, against 4% of all others.", "At Sr, Ni1 and Ni2, a coarser mesh of k-points may change the gradient by up to a quarter, or by 0.04 × 10²¹ V/m² where it is small.", "Where the asymmetry is near 1, Vzz's sign and axis say little."]}, "run_times": {"this_property": ["Our DFT code, r²SCAN single point with electric field gradients, 2 runs (4 atoms): 29 s (3,900 k-points) and 66 s (10,164 k-points) on 16 vCPUs (AMD EPYC)."]}}